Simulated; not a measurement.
{"formula": "Li2ZnGeO4", "space_group": "Pmn2_1", "property": "Bader charges", "method": {"name": "r²SCAN, with Bader's analysis of the density", "program": "our DFT code", "known_error": "In our tests on over 100 crystals, our DFT code's and VASP's mean charges of an element differed by 0.01 e in the median, and by about 0.3 e at most, in perchlorates, where our DFT code's match a calculation with all the electrons."}, "notes": ["A Bader charge is not an oxidation state: in a salt it's usually smaller, and in an alloy it also counts how the atoms share the space.", "Our own script averages the atoms' charges, and gives any maximum of the density on a bond between two like atoms of a non-metal or metalloid to those atoms.", "The remaining notes are on the crystal's structure and ground state.", "The gap in r²SCAN is typically 20 to 30% too narrow, by our tests."], "structure": {"cell": {"a": 6.229, "b": 5.466, "c": 5.024}, "sites": [["Li", "4b", 0.2491, 0.1663, 0], ["Zn", "2a", 0, 0.3329, 0.4984], ["Ge", "2a", 0, 0.6701, 0.9941], ["O", "2a", 0, 0.3643, 0.1062], ["O", "2a", 0, 0.6699, 0.6437], ["O", "4b", 0.2307, 0.8248, 0.1091]], "relaxed_in": "r²SCAN", "starting_structure": "a calculated one from the Materials Cloud three-dimensional crystals database, as copied in the data set Massive Atomic Diversity"}, "values": {"mean_charges_e": {"Li": 0.89, "Zn": 1.3, "Ge": 2.42, "O": -1.38}, "mean_basin_volumes_Å3": {"Li": 3.0, "Zn": 10.7, "Ge": 7.8, "O": 15.3}}, "ground_state": {"method": "r²SCAN", "program": "our DFT code", "energy_above_hull_meV_per_atom": 0, "magnetic_order": "none"}, "run_times": {"this_property": ["Our DFT code, r²SCAN single point with Bader charges (16 atoms, 240 k-points): 28 s on 4 vCPUs (AMD EPYC)."]}}